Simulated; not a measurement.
{"formula": "Ti4WC5", "space_group": "R-3m", "property": "orbital make-up of the electronic states", "method": {"name": "r²SCAN, with Löwdin's projections of the states", "program": "our DFT code", "known_error": "In our tests on 61 crystals, our DFT code and VASP agreed within 0.05 eV on a centre and 1 point on a share nine times in ten, but another choice of orbitals often changes a share by 10 to 60% of itself, and typically moves a centre by 0.1 eV, or by 0.3 for an early metal's d and 0.7 for a metal's p."}, "notes": ["Our DFT code projects the states on free atoms' orbitals, made orthogonal by Löwdin's method, and our own script averages over energy, so counts and shares are approximate.", "A shell's centre is the mean energy of the middle 80% of its filled states, over all its element's atoms, and its marks are the means around their 10% and 90% points. Its count includes its share of the bonds, so a formally empty shell has one too.", "Energies are from the Fermi level, and states are counted down to −17 eV. A shell may have gaps between its marks, so its centre is a mean and needn't be a level. Weight in a distant band can pull a mark far out, and the centre too.", "Densities of states are of both spins, and are converged to about 5%, except beside narrow peaks and in dips. Those at the Fermi level are averaged over about 0.1 eV, so beside a steep edge they take in its tail.", "The rest of the states lies in shells that aren't named, such as most elements' outer s, or in no orbital, as between the atoms. Most metals' empty p shells aren't projected on, so their neighbours' counts and shares take in part of that weight.", "These states are calculated without spin–orbit coupling, which would split W 5d."], "structure": {"cell": {"a": 3.058, "c": 37.647}, "sites": [["Ti", "6c", 0, 0, 0.1997], ["Ti", "6c", 0, 0, 0.4007], ["W", "3a", 0, 0, 0], ["C", "3b", 0, 0, 0.5], ["C", "6c", 0, 0, 0.0999], ["C", "6c", 0, 0, 0.3]], "relaxed_in": "r²SCAN", "starting_structure": "a calculated one from the Materials Project"}, "values": {"filled_shells": {"Ti 3d": {"electrons_per_atom": 2.7, "centre_eV": -3.6, "lower_mark_eV": null, "upper_mark_eV": -1.5}, "W 5d": {"electrons_per_atom": 4.6, "centre_eV": null, "lower_mark_eV": null, "upper_mark_eV": -1.0}, "C 2p": {"electrons_per_atom": 3.4, "centre_eV": -3.83, "lower_mark_eV": -6.2, "upper_mark_eV": -1.6}}, "states_at_the_fermi_level_per_eV_per_atom": 0.2, "mean_states_per_eV_per_atom_in_ranges_from_the_fermi_level": {"−1.5 to 0 eV": 0.21, "−0.3 to 0 eV": 0.17, "0 to 0.3 eV": 0.28, "0 to 1.5 eV": 0.38}, "shares_at_the_fermi_level_percent": {"Ti 3d": 42, "C 2p": 32, "W 5d": 22, "the rest": 4}, "states_at_the_fermi_level_per_eV_per_atom_of_its_element": {"Ti 3d": 0.21, "W 5d": 0.43, "C 2p": 0.12}}, "ground_state": {"method": "r²SCAN", "program": "our DFT code", "energy_above_hull_meV_per_atom": 48, "magnetic_order": "none"}, "notes_on_the_results": {"notes": ["Part of W 5d lies far down, among the s bands, which pull its lower mark down to −11.0 eV, and can pull its centre too, which comes out at −5.16 eV, so neither is given as a value.", "Part of Ti 3d lies far down, among the s bands, which pull its lower mark down to −8.8 eV, so that isn't given as a value.", "Within 1.5 eV of the Fermi level the density of states, per eV and atom and averaged over about 0.1 eV, is highest (0.54) at the upper end of that range. Within 1.5 eV of the Fermi level it is lowest (0.17) at −1.00 eV."]}, "run_times": {"this_property": ["Our DFT code, r²SCAN single point with density of states (10 atoms, 13×13×13 k-mesh, 25×25×25 k-mesh for the density of states): 36 s on 16 vCPUs (AMD EPYC)."]}}